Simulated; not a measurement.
{"material": "amorphous SiO₂/largely crystalline HfO₂ with an oxide layer of 50% Be and 50% Ga", "family": "dipole layers between amorphous silica and largely crystalline hafnia", "design": {"dopant": "Be", "codopant": "Ga", "share": 50}, "added_cations_1e14_per_cm2": {"Be": 3.63, "Ga": 3.63}, "method": "Learned potentials made this structure. NEP89 quenched the two films, and PET-MAD relaxed them, and then, with every mass set to 25 u, melted the middle of the stack at 5000 K, held it at 3200 K for 4.5 ps, cooled it to 1400 K in 9 ps and then to 100 K, and relaxed it. r²SCAN at 500 eV (PAW, Γ point, dipole correction) then relaxed it for up to 12 steps, towards 0.12 eV/Å. Atoms tagged 0 stayed where the potentials put them, and those tagged 2 moved as one body. The undoped stacks' and crystalline oxides' values were calculated beforehand in the DFT code, with the same PAW files. A threshold shift is the vacuum step of a blank, which is the same stack with a layer of HfO₂, less this stack's.", "check_against_measurements": "This method missed its check: for six elements, differences between mean shifts were 0.32 V off, where 0.25 was allowed and predicting no change gives 0.44. That supports a large change's direction, and not its size. The other quantities are unchecked. No measured shift was compared for Be. No measured shift was compared for Ga.", "limits": "There is no silicon channel, gate metal or fixed charge, and the layer was put at the interface by hand. The potentials have no explicit long-range electrostatics. PET-MAD's energies favour large dipoles more than r²SCAN's do, so it probably exaggerates differences between layers. The slab's free faces can set its gap. The melt's height is fixed by an assumed volume for each oxide, which the added thickness mostly repeats.", "note": "This is one small glass. Its step scatters from glass to glass by 0.6 to 1.2 V, depending on the layer, so only the mean of many is a prediction. A state's shares are as the DFT code divides it among the atoms, and another division would give other shares.", "zero_of_the_shifts": "The blank only adds HfO₂ to HfO₂, which should shift nothing, yet its vacuum step lies 0.26 ± 0.05 V from that of the stack with no layer, for an unknown cause. So the zero of these shifts is unsure by about that much, and those from the blank were mostly more negative than the measured ones.", "threshold_shift_of_all_cells_V": {"mean": 0.03, "standard_error": 0.076, "cells": 126, "mean_from_the_stack_with_no_layer": 0.293}, "r2SCAN": {"vacuum_step_hafnia_less_silica_eV": -1.39, "slab_gap_eV": 4.315, "highest_filled_state_shares": {"Si": 0.03, "O": 0.94, "Hf": 0.01, "Ga": 0.0, "Be": 0.02}, "lowest_empty_state_shares": {"Si": 0.0, "O": 0.39, "Hf": 0.61, "Ga": 0.0, "Be": 0.0}, "threshold_shift_V": -0.211, "largest_force_left_eV_per_angstrom": 0.117, "dopants": {"Be": {"effective_coordination_number": 3.09, "oxygen_bond_angstrom": 1.58, "share_of_its_oxygens_on_Si": 0.75, "share_of_its_oxygens_on_Hf": 0.42}, "Ga": {"effective_coordination_number": 4.09, "oxygen_bond_angstrom": 1.858, "share_of_its_oxygens_on_Si": 0.31, "share_of_its_oxygens_on_Hf": 0.54}}, "Si_O_Si_bridges": 41, "oxygens_on_one_Si": 14, "O_O_bonds": 0}, "structure_from_the_learned_potentials": {"cell_angstrom": [10.5, 10.5, 28.0], "elements": "Si Si Si Si O Si O O O O O O O O Si O Si O O O O Si Si O Si O Si Si O Si O Si O O Si O O Si Si O Si O O O Si O Si O O O O O O O O Si O O O Si O O O O O O Si O O O Si O O O O Hf Hf Hf O O Hf O Hf O Hf O O Hf O O Hf Hf O O Hf Hf O O Hf Hf O O O O Hf O O Hf O Hf O O Hf O O O O O O O Hf O O O O Hf Hf O O O O O Hf Hf O O O O O O O O Hf Hf O O O Ga Ga O O Be O O O O Ga Ga O Be Be Be", "tags": "101101010100101010011001100100000010100100011100110111110010110101011110122222222111122111122121111111221112212121212212111211212211122212122222111111111111111111", "positions_angstrom": [[5.346, 9.835, 15.856], [0.029, 0.477, 6.207], [4.411, 1.144, 11.047], [1.505, 1.144, 9.924], [0.359, 4.674, 5.567], [8.315, 2.869, 11.465], [9.82, 3.483, 7.59], [7.054, 9.7, 12.001], [0.684, 6.24, 7.777], [6.287, 0.284, 16.841], [0.181, 1.954, 5.555], [3.672, 9.9, 7.859], [10.264, 7.621, 9.893], [10.15, 7.222, 5.578], [4.309, 3.94, 9.486], [7.643, 7.976, 5.656], [10.298, 6.185, 9.136], [6.54, 6.491, 7.454], [8.519, 3.264, 5.287], [5.024, 0.123, 9.93], [1.389, 7.74, 11.928], [5.299, 6.483, 8.466], [2.772, 0.63, 7.257], [4.884, 4.704, 13.011], [8.399, 10.197, 11.334], [7.267, 3.893, 7.509], [9.726, 9.904, 8.728], [4.351, 6.263, 13.316], [4.418, 3.445, 7.958], [9.18, 8.419, 6.083], [9.658, 9.838, 5.407], [4.358, 3.107, 6.388], [4.987, 6.878, 5.376], [2.139, 1.494, 8.485], [1.415, 3.984, 10.8], [1.559, 10.446, 6.415], [3.175, 9.409, 12.847], [0.732, 6.16, 6.147], [6.57, 6.749, 5.866], [5.251, 8.015, 9.039], [3.713, 6.039, 6.038], [9.44, 8.628, 7.702], [3.912, 6.239, 7.642], [5.985, 9.552, 14.371], [4.296, 9.314, 9.254], [4.039, 7.101, 11.982], [8.556, 4.02, 8.464], [9.779, 0.637, 7.651], [5.005, 0.896, 12.505], [9.163, 5.786, 16.933], [2.232, 6.563, 5.646], [0.812, 2.512, 10.457], [5.272, 5.27, 9.588], [9.681, 9.321, 11.894], [8.314, 3.233, 9.847], [10.315, 7.885, 11.527], [7.074, 5.351, 5.216], [8.817, 5.601, 8.787], [8.621, 1.28, 11.601], [9.993, 3.36, 5.978], [0.45, 5.136, 10.207], [2.791, 1.0, 10.928], [3.708, 4.437, 5.69], [0.558, 10.332, 9.679], [3.584, 1.677, 6.299], [1.494, 4.303, 12.428], [7.146, 3.866, 5.884], [2.824, 4.232, 10.021], [3.112, 8.793, 10.232], [8.455, 9.966, 9.706], [2.902, 8.277, 11.758], [5.812, 2.971, 5.654], [1.574, 1.056, 16.674], [0.716, 6.604, 22.731], [7.719, 6.604, 22.724], [4.219, 10.485, 21.254], [5.968, 2.65, 22.354], [7.718, 10.487, 21.255], [5.968, 4.12, 20.961], [9.47, 6.649, 20.768], [9.467, 2.65, 22.361], [9.288, 0.227, 16.922], [2.585, 0.19, 14.221], [7.491, 2.567, 18.47], [0.599, 9.59, 16.65], [5.97, 6.648, 20.768], [9.469, 4.121, 20.97], [5.878, 4.692, 15.038], [0.741, 7.543, 16.003], [6.147, 5.399, 16.975], [7.83, 9.225, 17.257], [7.719, 5.235, 21.251], [7.714, 3.798, 22.781], [2.672, 5.954, 17.061], [0.719, 5.237, 21.257], [7.995, 4.172, 17.304], [4.241, 0.105, 19.159], [3.077, 6.275, 14.263], [3.64, 4.177, 17.547], [2.552, 1.081, 18.527], [10.446, 5.679, 14.498], [0.63, 0.572, 19.122], [2.465, 1.401, 20.772], [2.467, 9.373, 20.97], [9.303, 1.378, 18.579], [0.916, 9.887, 14.739], [9.785, 2.989, 17.375], [0.716, 10.488, 21.257], [5.97, 1.398, 20.771], [5.843, 6.668, 18.609], [2.464, 6.652, 20.773], [7.486, 3.718, 15.458], [4.218, 5.236, 21.253], [1.602, 3.95, 15.273], [4.22, 6.602, 22.727], [2.021, 9.119, 17.996], [9.467, 9.372, 20.965], [4.219, 3.795, 22.78], [2.009, 3.125, 18.099], [5.969, 9.37, 20.964], [5.91, 1.244, 18.655], [4.312, 7.811, 18.794], [7.779, 5.346, 19.116], [0.718, 1.355, 22.732], [8.091, 8.037, 15.461], [9.368, 6.741, 18.707], [2.468, 2.649, 22.357], [7.465, 7.861, 18.655], [7.717, 9.046, 22.782], [0.715, 9.047, 22.782], [0.722, 6.082, 19.099], [2.268, 1.98, 13.656], [2.444, 7.268, 18.611], [2.467, 7.9, 22.358], [4.219, 9.044, 22.781], [0.718, 3.798, 22.784], [9.695, 8.475, 17.789], [7.718, 1.355, 22.731], [7.731, 0.062, 19.073], [4.217, 1.353, 22.726], [2.468, 4.122, 20.968], [9.468, 1.401, 20.774], [5.969, 7.898, 22.354], [9.467, 7.899, 22.355], [3.858, 10.364, 15.786], [9.453, 3.632, 12.284], [4.34, 5.207, 19.122], [1.688, 5.965, 15.387], [0.945, 2.839, 16.563], [4.811, 2.814, 10.66], [6.924, 3.298, 12.144], [6.004, 10.242, 12.914], [9.48, 6.707, 12.217], [5.709, 6.7, 14.244], [4.391, 3.758, 15.765], [4.397, 2.394, 18.205], [10.2, 5.154, 12.771], [9.556, 6.94, 15.46], [5.862, 8.384, 16.473], [1.858, 3.392, 13.768], [6.498, 7.988, 14.925], [5.526, 3.653, 12.005]]}, "structure_after_r2SCAN": {"cell_angstrom": [10.5, 10.5, 28.0], "elements": "Si Si Si Si O Si O O O O O O O O Si O Si O O O O Si Si O Si O Si Si O Si O Si O O Si O O Si Si O Si O O O Si O Si O O O O O O O O Si O O O Si O O O O O O Si O O O Si O O O O Hf Hf Hf O O Hf O Hf O Hf O O Hf O O Hf Hf O O Hf Hf O O Hf Hf O O O O Hf O O Hf O Hf O O Hf O O O O O O O Hf O O O O Hf Hf O O O O O Hf Hf O O O O O O O O Hf Hf O O O Ga Ga O O Be O O O O Ga Ga O Be Be Be", "tags": "101101010100101010011001100100000010100100011100110111110010110101011110122222222111122111122121111111221112212121212212111211212211122212122222111111111111111111", "positions_angstrom": [[5.259, 9.513, 15.634], [0.029, 0.477, 6.207], [4.394, 1.104, 11.023], [1.492, 1.125, 9.907], [0.359, 4.674, 5.567], [8.271, 2.88, 11.476], [9.82, 3.483, 7.59], [6.997, 9.647, 11.885], [0.684, 6.24, 7.777], [6.259, -0.034, 16.546], [0.181, 1.954, 5.555], [3.672, 9.9, 7.859], [10.244, 7.633, 9.871], [10.15, 7.222, 5.578], [4.308, 3.94, 9.459], [7.643, 7.976, 5.656], [10.289, 6.199, 9.122], [6.54, 6.491, 7.454], [8.519, 3.264, 5.287], [5.004, 0.073, 9.928], [1.336, 7.715, 11.897], [5.299, 6.483, 8.466], [2.772, 0.63, 7.257], [4.712, 4.589, 12.722], [8.348, 10.204, 11.3], [7.267, 3.893, 7.509], [9.726, 9.904, 8.728], [4.346, 6.155, 13.124], [4.418, 3.445, 7.958], [9.18, 8.419, 6.083], [9.658, 9.838, 5.407], [4.358, 3.107, 6.388], [4.987, 6.878, 5.376], [2.139, 1.494, 8.485], [1.416, 3.944, 10.713], [1.559, 10.446, 6.415], [3.15, 9.384, 12.771], [0.732, 6.16, 6.147], [6.57, 6.749, 5.866], [5.239, 8.003, 9.053], [3.713, 6.039, 6.038], [9.44, 8.628, 7.702], [3.912, 6.239, 7.642], [5.886, 9.268, 14.147], [4.262, 9.283, 9.244], [3.99, 7.063, 11.841], [8.556, 4.02, 8.464], [9.779, 0.637, 7.651], [5.023, 0.891, 12.465], [9.144, 5.512, 16.583], [2.232, 6.563, 5.646], [0.767, 2.497, 10.38], [5.274, 5.26, 9.584], [9.642, 9.347, 11.861], [8.274, 3.25, 9.857], [10.266, 7.907, 11.503], [7.074, 5.351, 5.216], [8.817, 5.601, 8.787], [8.516, 1.287, 11.61], [9.993, 3.36, 5.978], [0.434, 5.141, 10.211], [2.777, 1.008, 10.906], [3.708, 4.437, 5.69], [0.557, 10.309, 9.674], [3.584, 1.677, 6.299], [1.512, 4.222, 12.326], [7.146, 3.866, 5.884], [2.808, 4.206, 9.938], [3.035, 8.779, 10.171], [8.441, 10.003, 9.675], [2.854, 8.244, 11.699], [5.812, 2.971, 5.654], [1.56, 0.811, 16.243], [0.69, 6.262, 22.365], [7.693, 6.262, 22.358], [4.193, 10.143, 20.888], [5.942, 2.308, 21.988], [7.692, 10.145, 20.889], [5.942, 3.778, 20.595], [9.444, 6.307, 20.402], [9.441, 2.307, 21.995], [9.208, -0.028, 16.6], [2.39, 0.057, 14.191], [7.452, 2.288, 18.112], [0.522, 9.362, 16.481], [5.943, 6.306, 20.402], [9.443, 3.779, 20.604], [5.958, 4.358, 14.602], [0.783, 7.267, 16.058], [6.202, 5.117, 16.536], [7.769, 8.954, 16.995], [7.693, 4.893, 20.885], [7.688, 3.455, 22.415], [2.763, 5.687, 16.819], [0.693, 4.895, 20.891], [7.976, 3.885, 16.938], [4.262, -0.211, 18.818], [3.133, 6.244, 14.136], [3.65, 3.843, 17.137], [2.584, 0.72, 18.134], [10.598, 5.669, 14.243], [0.588, 0.281, 18.688], [2.439, 1.059, 20.405], [2.441, 9.031, 20.604], [9.257, 1.114, 18.239], [0.822, 9.479, 14.548], [9.776, 2.736, 17.082], [0.69, 10.145, 20.891], [5.944, 1.055, 20.405], [5.794, 6.336, 18.209], [2.438, 6.31, 20.407], [7.525, 3.356, 15.116], [4.192, 4.894, 20.886], [1.645, 3.81, 15.113], [4.194, 6.26, 22.361], [2.09, 8.992, 17.707], [9.441, 9.03, 20.599], [4.193, 3.453, 22.413], [2.028, 2.808, 17.796], [5.943, 9.028, 20.598], [5.891, 0.974, 18.313], [4.226, 7.415, 18.521], [7.753, 5.032, 18.756], [0.692, 1.013, 22.366], [8.102, 7.822, 15.197], [9.319, 6.443, 18.368], [2.442, 2.307, 21.991], [7.414, 7.534, 18.342], [7.691, 8.704, 22.416], [0.689, 8.705, 22.416], [0.686, 5.791, 18.742], [1.979, 1.794, 13.516], [2.344, 7.046, 18.256], [2.441, 7.558, 21.992], [4.193, 8.702, 22.415], [0.692, 3.455, 22.418], [9.631, 8.26, 17.605], [7.692, 1.012, 22.364], [7.691, -0.226, 18.745], [4.191, 1.011, 22.36], [2.442, 3.78, 20.602], [9.442, 1.058, 20.408], [5.942, 7.556, 21.988], [9.441, 7.556, 21.988], [3.791, 10.095, 15.645], [9.42, 3.621, 12.284], [4.453, 4.76, 18.73], [1.749, 5.796, 15.205], [0.933, 2.608, 16.297], [4.819, 2.764, 10.576], [6.883, 3.366, 12.181], [5.933, 10.135, 12.808], [9.404, 6.72, 12.152], [5.791, 6.457, 13.942], [4.451, 3.469, 15.351], [4.359, 2.002, 17.695], [10.236, 5.163, 12.546], [9.604, 6.777, 15.257], [5.802, 8.055, 16.222], [1.782, 3.256, 13.613], [6.504, 7.729, 14.654], [5.478, 3.588, 11.838]]}, "run_times": ["melt and quench of 2 cells with the learned potential PET-MAD, 64 runs (162 atoms): 2,162 to 5,181 s each on 4 vCPUs (AMD EPYC, Intel Xeon).", "r²SCAN relaxation, 127 runs (162 atoms): 99 to 544 s each on 16 vCPUs (AMD EPYC, Intel Xeon).", "HSE06 single point, 4 runs (162 atoms): 390 to 727 s each on 16 vCPUs (AMD EPYC, Intel Xeon)."]}